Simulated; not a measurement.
{"formula": "BaLaAuTeSe2", "space_group": "Cmcm", "property": "point defect", "of": {"defect": "Zr on La's site"}, "method": {"name": "HSE06 supercell at one k-point, with the atoms held where r²SCAN+rVV10 left them after a search in PBEsol, and corrected for its size", "program": "VASP 6.6.1, with our DFT code for the band gap and the permittivities, and pydefect 0.10.1 for the correction"}, "notes": ["Charges from +1 to −1 were calculated, in a supercell of 48 atoms whose images lie 9.8 Å apart. There, at one mean-value k-point, away from Γ, VASP relaxed 13 defect structures with PBEsol, and then, with r²SCAN+rVV10, the best at each charge that the defect held. A relaxation stops, often at its first step in the second functional, once it is predicted to gain under 4 meV more in the first or 8 meV in the second, and that gain is counted. One that runs out of steps may have up to 50 meV left. The size correction (after Kumagai and Oba) uses a static permittivity of 12.3 to 19.6 by axis.", "Only the nearest neighbours are listed, so longer bonds may be left out.", "The remaining notes are on the crystal's structure and ground state.", "The gap in r²SCAN+rVV10 is typically 20 to 30% too narrow, by our tests."], "caution": "Some of these results are doubtful; see the notes after them.", "values": {"host_band_gap_eV": 1.76, "stable_charges": [1, 0], "further_charges_may_be_stable": true, "transition_levels": [{"charges": "+1/0", "above_valence_band_eV": 1.2, "below_conduction_band_eV": 0.56}]}, "structure": {"cell": {"a": 4.371, "b": 14.642, "c": 11.563}, "sites": [["Ba", "4c", 0, 0.2272, 0.25], ["La", "4a", 0, 0, 0], ["Au", "4c", 0, 0.5272, 0.25], ["Te", "4c", 0, 0.9084, 0.25], ["Se", "8f", 0, 0.3656, 0.5664]], "relaxed_in": "r²SCAN+rVV10", "starting_structure": "a calculated one from the Open Quantum Materials Database"}, "ground_state": {"method": "r²SCAN+rVV10", "program": "our DFT code", "energy_above_hull_meV_per_atom": 62, "magnetic_order": "none"}, "notes_on_the_results": {"notes": ["VASP then ran HSE06 on four of the defect's structures and on the perfect cell, with the atoms held. Those are the states that were stable in r²SCAN or might become so, with any other spin that lay lowest in PBEsol but that neither of the two could hold, and the hybrid hasn't tested any other charge. The valence-band top is the perfect cell's highest level, moved by r²SCAN's step from its k-point to the true top, and the gap of 1.8 eV is HSE06's by our DFT code. These values leave out spin–orbit coupling, which narrows the ground state's gap by 0.08 eV.", "As the Fermi level rises through the gap, the defect's charge goes from +1 to 0. (+1/0) lies 1.20 eV above the valence-band top and 0.56 eV below the conduction-band bottom. No negative state was found to be stable in the gap (but no starting structure put a second electron into the first one's distortion).", "Counting from the valence-band top, the study from r²SCAN+rVV10's energies, in the same gap, has (+1/0) at 1.13 eV. That study's energy at a charge of 0 isn't plain r²SCAN's, whose self-interaction tends to spread a carrier. The trapped electron's energy is taken from its orbital, as calculated in the same structure without that carrier.", "At a charge of +1, it has 4 Se at 2.72 to 2.79 Å, 2 Te at 2.91 to 3.05 Å and 2 Au at 3.41 to 3.48 Å, where La had 4 Se at 3.04 Å, 2 Te at 3.19 Å and 4 Au at 3.65 Å (of which 2 Au are now 3.90 Å away). At a charge of 0, with one unpaired electron and 89% of the atoms' spin on one Zr, it has 4 Se at 2.84 Å, 2 Te at 2.98 Å and 4 Au at 3.68 to 3.75 Å, where La had 4 Se at 3.04 Å, 2 Te at 3.19 Å and 4 Au at 3.65 Å.", "With self-interaction taken out, the study in r²SCAN traps an electron 0.63 eV from the conduction-band bottom, at a charge of 0. Methods can differ by half an eV or more on such a carrier, even on one structure.", "Where Zr has a partly filled d or f shell, its levels are less sure, since its structures and spins come from semilocal functionals, and a hybrid too can misplace such a shell. Much of the conduction-band bottom lies on La, whose 4f levels r²SCAN+rVV10 misplaces, so the defect's levels are less sure than usual."], "on_the_method": {"known_error": "Twenty donors' levels were 0.13 eV from measured ones on average, but the eight deeper than 0.1 eV were 0.3 off and the worst 1.2."}}, "run_times": {"this_property": ["Our DFT code, r²SCAN single point, 2 runs (12 atoms): 12 s (24 k-points) and 22 s (120 k-points) on 4 vCPUs (AMD EPYC).", "Our DFT code, r²SCAN single point with band energies (12 atoms, 24 k-points, bands at 57 k-points): 11 s on 16 vCPUs (AMD EPYC).", "Our DFT code, r²SCAN single point with band energies (12 atoms, 24 k-points, bands at 12 k-points): 21 s on 4 vCPUs (AMD EPYC).", "Our DFT code, HSE06 single point with band energies (12 atoms, 48 k-points, bands at 1 k-point): 3.9 min on 16 vCPUs (AMD EPYC).", "Our DFT code, r²SCAN single point with band energies (12 atoms, 81 k-points, bands at 4 k-points): 19 s on 4 vCPUs (AMD EPYC).", "Our DFT code, r²SCAN DFPT Γ-point phonons, permittivity and Born charges with their ground state (12 atoms, 80 k-points, further k-points of its own for the field's response): 1.8 min on 16 vCPUs (AMD EPYC).", "pydefect, finite-size charge corrections, 24 runs: 2 to 7 s each on 4 vCPUs, summing to 72 s.", "Its runs, timed or not, include those on the perfect crystal, and the semilocal search for the defect's structures."]}}